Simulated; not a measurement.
{"formula": "YPO4", "space_group": "I4_1/amd", "property": "relaxed structure and ground state", "method": {"name": "r²SCAN+D4", "program": "dft", "in_general": "The crystal is relaxed with density functional theory in a plane-wave PAW code, using r²SCAN+D4, with spin. That is r²SCAN, a meta-GGA functional, with the D4 correction for dispersion forces. DFT starts from a learned potential's guess (PET-MAD or PET-OMat) where that lies near the starting structure, and from the starting structure too where the guess goes far. A few collinear magnetic orders are tried wherever a moment survives, and the relaxation keeps the starting symmetry unless such an order lowers it. All this is at 0 K, for perfectly ordered crystals, without zero-point energy, spin–orbit coupling or a Hubbard U. D4 adds an attraction between pairs of atoms, whose strength goes by their elements, their numbers of neighbours and their estimated charges, and a term for triples. For many elements the pairs' strength can change abruptly with the number of neighbours, which put steps of up to 40 meV per atom in the energies of their measured crystals as we scaled the cells. Such steps turned up with Be, Na, Mg, K, Ca, Cr, Mn, Fe, Co, Ni, Rb, Sr, Tc, Ru, Pd, In, Sn, Cs, Ba, Eu, Re, Os, Tl and Pb, though seldom with some of them. Smaller ones, of up to about 7 meV per atom, also turned up with some of the other elements, most often Mo and W."}, "structure": {"origin_choice": 2, "cell": {"a": 6.882, "c": 6.017}, "sites": [["Y", "4a", 0, 0.75, 0.125], ["P", "4b", 0, 0.25, 0.375], ["O", "16h", 0, 0.075, 0.2156]], "relaxed_in": "r²SCAN+D4", "starting_structure": "a measured one from the Crystallography Open Database", "before_relaxation": {"space_group": "I4_1/amd", "origin_choice": 2, "cell": {"a": 6.882, "c": 6.018}, "sites": [["Y", "4a", 0, 0.75, 0.125], ["P", "4b", 0, 0.25, 0.375], ["O", "16h", 0, 0.0749, 0.2147]]}}, "values": {"volume_Å3_per_atom": 11.88, "density_g_per_cm3": 4.29, "formation_energy_eV_per_atom": -3.348, "band_gap_eV": 6.63, "least_direct_gap_eV": 6.83, "magnetic_order": "none"}, "measured": ["Measured at an unlisted temperature: a = 6.882 Å and c = 6.018 Å (Milligan et al., Inorganica Chimica Acta 60, 39, 1982; COD 1530427). The relaxed volume is the same. In the measured cell, the relaxed fractional coordinates put every atom within 0.01 Å of its measured place."], "notes_on_the_results": {"notes": ["Relaxed YPO₄: space group I4_1/amd, 12 atoms in the primitive cell, 11.88 Å³ per atom, 4.29 g/cm³", "Neighbours: Y has 8 O (4 at 2.30 and 4 at 2.38 Å) [distorted YO₈ triangular dodecahedron]. P has 4 O at 1.54 Å. O has 1 P at 1.54 Å and 2 Y at 2.30 and 2.38 Å. The shortest Y–Y distance is 3.76 Å.", "Formation energy: −3.348 eV per atom, from hcp Y (space group P6_3/mmc, ferromagnetic in r²SCAN+D4, unlike the real metal; the moments lower it by about 40 meV per atom), black P (space group Cmce; measured enthalpies usually start from red P or else from white P, which lies higher) and O₂ molecules.", "Magnetism: no moments survive from a start with parallel spins.", "Band gap (r²SCAN+D4): 6.63 eV, indirect, from Γ to a point near k = (0.36, 0.36, 0). The least direct gap is 6.83 eV, at a point near k = (0.19, 0.19, 0). Here k is in the reciprocal axes of the conventional cell."]}, "run_times": {"this_calculation": ["r²SCAN+D4 single point, 2 runs (12 atoms): 5 s (4×4×4 k-mesh, spin-polarised) and 5 s (256 k-points) on 4 vCPUs (AMD EPYC).", "r²SCAN+D4 relaxation (12 atoms, 4×4×4 k-mesh, 6 steps): 5 s on 4 vCPUs (AMD EPYC).", "r²SCAN+D4 single point with band energies, 3 runs (12 atoms, 4×4×4 k-mesh): from 5 s (bands at 61 k-points) to 6 s (bands at 31 k-points) on 4 vCPUs (AMD EPYC), summing to 16 s.", "Together these used 2.1 vCPU-minutes."]}}